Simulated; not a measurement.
{"formula": "LaCuOS", "space_group": "P4/nmm", "property": "point defect", "of": {"defect": "La vacancy"}, "method": {"name": "HSE06 supercell at one k-point, with the atoms held where r²SCAN left them after a search in PBEsol, and corrected for its size", "program": "VASP 6.6.1, with our DFT code for the band gap and the permittivities, and pydefect 0.10.1 for the correction"}, "notes": ["Charges from +1 to −3 were calculated, in a supercell of 64 atoms whose images lie 11.3 Å apart. There, at one mean-value k-point, away from Γ, VASP relaxed 19 defect structures with PBEsol, and then, with r²SCAN, the best at each charge that the defect held. A relaxation stops, often at its first step in the second functional, once it is predicted to gain under 4 meV more in the first or 8 meV in the second, and that gain is counted. One that runs out of steps may have up to 50 meV left. The size correction (after Kumagai and Oba) uses a static permittivity of 17 to 23 by axis.", "At a charge of −1 or above, the vacancy's holes can bond the anions around it in many ways. So further starting structures brought those anions together, or moved one towards the empty site. The most promising new structures, if any, were also relaxed in r²SCAN, and count where it finds them clearly lower. A still lower one isn't ruled out. Much of the conduction-band bottom lies on La, whose 4f levels r²SCAN misplaces, so the defect's levels are less sure than usual.", "The remaining notes are on the crystal's structure and ground state.", "r²SCAN puts Cu's and Ag's filled d levels too high, so such a compound's gap is typically 0.6 to 1.1 eV too narrow, and can close."], "caution": "Some of these results are doubtful; see the notes after them.", "values": {"host_band_gap_eV": 2.89, "stable_charges": null, "transition_levels": [{"charges": "0/-1", "above_valence_band_eV": null, "below_conduction_band_eV": null}, {"charges": "-1/-2", "above_valence_band_eV": null, "below_conduction_band_eV": null}, {"charges": "-2/-3", "above_valence_band_eV": null, "below_conduction_band_eV": null}]}, "structure": {"origin_choice": 2, "cell": {"a": 3.98, "c": 8.536}, "sites": [["La", "2c", 0.25, 0.25, 0.3515], ["Cu", "2a", 0.75, 0.25, 0], ["O", "2b", 0.75, 0.25, 0.5], ["S", "2c", 0.25, 0.25, 0.8419]], "relaxed_in": "r²SCAN", "starting_structure": "a measured one from the Crystallography Open Database"}, "ground_state": {"method": "r²SCAN", "program": "our DFT code", "energy_above_hull_meV_per_atom": 0, "magnetic_order": "none"}, "notes_on_the_results": {"notes": ["VASP then ran HSE06 on two of the defect's structures and on the perfect cell, with the atoms held. Those are the states that were stable in r²SCAN or might become so, and the hybrid hasn't tested any other charge. The valence-band top is the perfect cell's highest level, moved by r²SCAN's step from its k-point to the true top, and the gap of 2.9 eV is HSE06's by our DFT code.", "As the Fermi level rises through the gap, the defect's charge seems to go from 0 to −1, then −2, then −3. (0/−1) isn't settled: at a charge of 0, a further hole may well be held like the one before it, but this method can't show by how much. (−1/−2) isn't settled: at a charge of −1, a further hole may well be held like the one before it, but this method can't show by how much. (−2/−3) isn't settled: at a charge of −2, no state was found that holds its hole, but with a calculated band mass of 1.2 free-electron masses that would be bound too tightly for a hydrogen-like model. It isn't known whether the defect can turn positive.", "Counting from the valence-band top, the study from r²SCAN's energies, in the same gap, has (0/−1) not settled; (−1/−2) not settled; (−2/−3) not settled. Not all of that study's levels are settled.", "At a charge of −3, its 4 nearest O (at first 2.36 Å away) move about 0.2 Å outwards.", "In HSE06 some of the charge is in a band at a charge of −2, so that state is left out.", "These further numbers aren't settled. A state at a charge of −2 isn't counted, since some of the charge is in a band. If it is counted, then by HSE06's own states, at −2 and −3, (−2/−3) lies 0.32 eV above the valence-band top. The energy of so spread a hole depends on the cell. At its one k-point, the perfect crystal's highest filled level lies 0.11 eV below the valence-band top, and the hole gains up to 0.12 eV by exchange with itself.", "HSE06 often makes so wide a gap too narrow, by a few tenths of an eV or, in the widest, by over 2 eV, so levels may lie further from one edge or both than is given, and one just inside the true gap may be missed."], "on_the_method": {"known_error": "This sort of defect wasn't checked systematically, but donors' levels deeper than 0.1 eV were 0.3 eV from measured ones on average, and anion vacancies' 0.5 eV."}}, "run_times": {"this_property": ["Our DFT code, r²SCAN single point (8 atoms, 64 k-points): 6 s on 4 vCPUs (AMD EPYC).", "Our DFT code, HSE06 single point (8 atoms, 64 k-points): 16 s on 16 vCPUs (AMD EPYC).", "Our DFT code, r²SCAN single point with band energies (8 atoms, 128 k-points, bands at 4 k-points): 6 s on 4 vCPUs (AMD EPYC).", "Our DFT code, r²SCAN DFPT Γ-point phonons, permittivity and Born charges with their ground state (8 atoms, 100 k-points, further k-points of its own for the field's response): 33 s on 16 vCPUs (AMD EPYC).", "pydefect, finite-size charge corrections, 22 runs: 2 to 4 s each on 4 vCPUs, summing to 67 s.", "Its runs, timed or not, include those on the perfect crystal, and the semilocal search for the defect's structures."]}}